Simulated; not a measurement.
{"formula": "BaCa2O3", "space_group": "P-3m1", "property": "large polarons", "method": {"name": "r²SCAN, by Fröhlich's model and Feynman's solution of it, from the band masses, the Born charges and the vibrations at Γ", "program": "dft", "known_error": "In our tests on six simple semiconductors and halides, the electrons' coupling lay within 20% of the value that follows from measurements in five (listed by Devreese, arXiv:cond-mat/0004497) and was half of it in CuCl (whose measured phonon we took from memory), and holes, edges of d or f bands and compounds of Pb, Bi or Po weren't tested."}, "notes": ["Masses are in electron masses, at the polar phonons' energy from each band edge, and α is the Fröhlich coupling. The model leaves out short-range forces, which can trap a carrier whatever its α.", "The remaining notes are on the crystal's structure and ground state.", "The gap in r²SCAN is typically 20 to 30% too narrow, by our tests."], "values": {"electron_frohlich_coupling": 2.73, "electron_polaron_binding_meV": 168, "electron_polaron_mass_m_e": 1.1, "hole_frohlich_coupling": 4.01, "hole_polaron_binding_meV": 252, "hole_polaron_mass_m_e": null, "mean_longitudinal_polar_phonon_meV": 59}, "structure": {"cell": {"a": 3.546, "c": 8.839}, "sites": [["Ba", "1a", 0, 0, 0], ["Ca", "2d", "1/3", "2/3", 0.3474], ["O", "1b", 0, 0, 0.5], ["O", "2d", "1/3", "2/3", 0.8047]], "relaxed_in": "r²SCAN", "starting_structure": "a calculated one from the Open Quantum Materials Database"}, "ground_state": {"method": "r²SCAN", "program": "dft", "energy_above_hull_meV_per_atom": 88, "magnetic_order": "none"}, "notes_on_the_results": {"notes": ["ε∞ is 3.77 and ε₀ is 22.8, and 1/ε∞ − 1/ε₀, as a mean over directions, is 0.221. The longitudinal polar modes that screen most lie at about 62 meV.", "Electrons, at M: the conductivity mass is 0.61, and α uses ⟨√m⟩² = 0.65. Summed over the polar modes, α is 2.73, and with a mean phonon of 59 meV the length √(ħ/2mω) is 9.9 Å. The polaron is bound by 168 meV, and its mass is 1.1. With the band's anisotropy, the coupling adds to the polaron's mass, to first order, as α = 3.05 would in a round band. By direction and band, the masses run from about 0.36 to 1.5 or more, so one mass stands for them only roughly.", "Holes, at Γ: the conductivity mass is 1.6, and α uses ⟨√m⟩² = 1.4. Summed over the polar modes, α is 4.01, and with a mean phonon of 59 meV the length √(ħ/2mω) is 6.8 Å. The polaron is bound by 252 meV, and its mass is 4.1. By direction and band, the masses run from about 0.67 to 2.3 or more, so one mass stands for them only roughly. The band is no ellipsoid, and by a rough estimate its warping could change the polaron's mass by over a fifth. So the polaron's mass counts as no value.", "Each band within 0.12 eV of an edge is calculated out to 0.4 Å⁻¹ from it, and interpolated smoothly between the calculated directions. The conductivity mass is from the carriers' mean squared speed in those bands, by Boltzmann's weights. Their kT is set to two fifths of the phonons' energy, so that a parabolic band's current would be carried at that energy.", "For the coupling and the range of masses, a band is taken as a parabola in each direction, which understates α and the polaron's mass where it flattens further out. Where it doesn't reach the phonons' energy, the parabola is fitted where it comes nearest to that, and is rough. In the coupling, a split-off band counts by its Boltzmann factor at 300 K, or is left out if it's over 0.04 eV away and flat in some direction. A polaron's mass is the conductivity mass times the factor that Feynman's whole solution gives for the ellipsoid that best fits its band."]}, "run_times": {"this_property": ["r²SCAN DFPT Γ-point phonons, permittivity and Born charges with their ground state (6 atoms, 144 k-points, further k-points of its own for the field's response): 22 s on 4 vCPUs (Intel Xeon 6975P-C).", "r²SCAN single point with band energies, 2 runs (6 atoms, 144 k-points): 8 s (bands at 56 k-points) and 10 s (bands at 98 k-points) on 4 vCPUs (AMD EPYC).", "Together these used 2.7 vCPU-minutes."]}}